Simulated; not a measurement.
{"formula": "Ba6RhN2Br3", "space_group": "C2/m", "property": "relaxed structure and formation energy", "method": {"name": "r²SCAN+rVV10", "program": "dft"}, "notes": ["A learned potential took the relaxation's first steps, and DFT finished it. No distortion of lower symmetry was looked for, except any that an order of spins or orbitals brings, so the crystal may be unstable against one.", "The hull is built from a list of measured and predicted phases of these elements, in the same method. Most of those were relaxed by a learned potential and then loosely by DFT, which in a few left the potential's cell as it was.", "In our tests the cohesive energies of 22 transition metals missed by 0.4 eV per atom on average, and a compound carries its elements' errors in proportion.", "A label such as Ba1 counts that element's sites, in the structure's order.", "The formation energy is relative to bcc Ba, fcc Rh, N₂ molecules and solid Br₂.", "Our list of phases has no other structure of this formula, so none was compared.", "In our tests on compounds of Rh, Ir, Pd, Pt or Au with oxygen or a halogen, the gap in r²SCAN+rVV10 was typically 30 to 50% narrower than HSE06's, which may itself be too wide."], "values": {"formation_energy_eV_per_atom": -1.373, "energy_above_hull_meV_per_atom": 0, "cohesive_energy_eV_per_atom": 4.14, "band_gap_eV": 1.64, "gap_is_direct": false, "least_direct_gap_eV": 1.71, "density_g_per_cm3": 5.44, "volume_Å3_per_atom": 30.38, "magnetic_order": "none", "dimensions_of_bonding": 3, "is_polar": false, "nearest_neighbours_Å": {"Ba–N": 2.79, "Ba–Rh": 2.99, "Ba–Br": 3.34}, "neighbours": {"Ba1": "2 N at 2.80 Å, 1 Rh at 2.99 Å and 3 Br (1 at 3.34 and 2 at 3.47 Å)", "Ba2": "2 N at 2.79 and 2.80 Å, 1 Rh at 3.00 Å and 3 Br (1 at 3.37 and 2 at 3.51 Å)", "Rh": "6 Ba (2 at 2.99 and 4 at 3.00 Å) [octahedron, angles 83 to 97°]", "N": "6 Ba (2 at 2.79 and 4 at 2.80 Å)", "Br1": "6 Ba (2 at 3.34 and 4 at 3.51 Å)", "Br2": "6 Ba (2 at 3.37, 2 at 3.47 and 2 at 3.51 Å)"}, "shortest_distances_of_other_pairs_Å": {"Ba–Ba": 3.65}, "lowest_mixture_of_other_formulas": [{"formula": "Ba2NBr", "space_group": "R-3m", "share_of_atoms": 0.667, "formation_energy_eV_per_atom": -1.494, "structure_is_from": "the Materials Project"}, {"formula": "Ba3RhBr2", "space_group": "Immm", "share_of_atoms": 0.188, "formation_energy_eV_per_atom": -1.396, "structure_is_from": "Alexandria"}, {"formula": "Ba2Rh2Br", "space_group": "R-3m", "share_of_atoms": 0.104, "formation_energy_eV_per_atom": -0.943, "structure_is_by_analogy": true}, {"formula": "Ba3Rh", "space_group": "C2/m", "share_of_atoms": 0.042, "formation_energy_eV_per_atom": -0.191, "structure_is_by_analogy": true}], "energy_above_that_mixture_meV_per_atom": -9}, "structure": {"cell": {"a": 7.32, "b": 12.689, "c": 8.223, "beta": 107.34}, "sites": [["Ba", "4i", 0.2916, 0, 0.8109], ["Ba", "8j", 0.241, 0.1777, 0.1902], ["Rh", "2a", 0, 0, 0], ["N", "4g", 0, 0.3327, 0], ["Br", "2d", 0, 0.5, 0.5], ["Br", "4h", 0, 0.1621, 0.5]], "relaxed_in": "r²SCAN+rVV10", "before_relaxation": {"source": "a calculated one from the Alexandria database", "space_group": "C2/m", "cell": {"a": 7.48, "b": 12.959, "c": 8.371, "beta": 107.39}, "sites": [["Ba", "4i", 0.2919, 0, 0.8104], ["Ba", "8j", 0.2412, 0.1778, 0.1899], ["Rh", "2a", 0, 0, 0], ["N", "4g", 0, 0.333, 0], ["Br", "2d", 0, 0.5, 0.5], ["Br", "4h", 0, 0.1636, 0.5]]}}, "notes_on_the_results": {"notes": ["Through its 2 N and 3 Br, each Ba shares edges with 8 Ba, and corners with 9 Ba (Ba–N/Br–Ba 80 to 180°). That count leaves out Rh.", "No moments survive from a start with parallel spins.", "The band gap is indirect, from a point near k = (0.54, 0, 0.1) to the zone-boundary point k = (0, 0, 0.5). The least direct gap lies at the zone-boundary point k = (0, 1, 0.5). Here k is in the reciprocal axes of the conventional cell."], "on_the_method": {"known_error": "On compounds with a large volume per atom in our tests, it missed measured formation enthalpies by 0.06 eV per atom and volumes by 1.7% on average. Its competing phases and elements may have used any of our builds. Put on one zero, their energies agreed within 0.13 meV per atom in nine of ten, but about one magnetic run in fifty ended in another state."}}, "run_times": {"relaxation_and_ground_state": ["The learned potential PET-MAD, first guess at the structure, which DFT may not use (12 atoms): 15 s on 4 vCPUs (AMD EPYC).", "r²SCAN+rVV10 single point (12 atoms, 3×3×3 k-mesh, spin-polarised): 37 s on 4 vCPUs (Intel Xeon).", "r²SCAN+rVV10 single point (12 atoms, 108 k-points): 7 s on 16 vCPUs (AMD EPYC).", "r²SCAN+rVV10 relaxation (12 atoms, 3×3×3 k-mesh, 5 steps): 8 s on 16 vCPUs (AMD EPYC).", "r²SCAN+rVV10 single point with band energies, 3 runs (12 atoms, 30 k-points): from 8 s (bands at 37 k-points) to 26 s (bands at 77 k-points) on 16 vCPUs, summing to 46 s.", "Together these used 20 vCPU-minutes."]}}